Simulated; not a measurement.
{"material": "amorphous Al₀.₆Sn₀.₄O₁.₀₃N₀.₄₄ on GaN", "family": "amorphous insulators on GaN and silicon carbide", "design": {"channel": "GaN", "host": "Al", "guest": "Sn", "share": 0.4, "nitrogen": 0.3}, "what": "one periodic stack of amorphous Al₀.₆Sn₀.₄O₁.₀₃N₀.₄₄ and GaN(0001), with two interfaces", "formula": "Al32Ga120Sn21H18N146O60", "method": "Quenched from the melt with the learned potential PET-MAD, and partly relaxed in r²SCAN with the channel's inner planes held. The barriers use this stack's line-up, HSE06 edges for the channel, and dielectric-dependent PBE0 edges for the vibrating glass. The channel is two mirrored halves, whose backs are capped with hydrogen and face each other across a gap.", "check_against_measurements": {"summary": "Barriers for holes were compared with 18 photoemission values from three groups, mostly of simple oxides on GaN. A change of insulator within one group's values was 0.63 eV off, against 1.03 eV for predicting no change, but among the metal oxides alone it was hardly better than predicting no change. Barriers for electrons failed the same check (1.6 eV off, no better than no change), and oxynitrides, the interface's own dipole and the other properties are unchecked.", "properties": {"barrier for holes": {"bar": "missed, with an error in a change of 0.63 eV, where 0.5 was allowed and predicting no change gives 1.03", "least_change_taken_as_resolved": "0.65 eV"}}, "failed": {"barrier for electrons": "an error in a change of 1.63 eV, against a bar of 0.50 and 1.60 for predicting no change"}}, "caveats": ["By our own rule, a cell is partly crystallised if its cations' strongest Bragg peak is over half a perfect crystal's. Glassy ones have 0.15 to 0.4 of it, and some lie between.", "The hybrid's gaps of these glasses can miss those of real films by about 2 eV either way. Silica's is 9.9 eV against a measured 8.9 (Afanas'ev and Stesmans, 2000), and MgO's barriers on GaN are 2.3 eV for holes and 0.1 for electrons, against a measured 1.2 and 2.8 (Supardan and colleagues, 2019)."], "caution": "Some of these results are doubtful; see the notes after them.", "against_photoemission": "This very pair wasn't compared. In the check's Al₂O₃ on GaN, the insulator's conduction edge over the channel's valence edge is 0.13 eV above the median of 3 series of measurements (whose values span 0.8 eV), and the barrier for holes is within 0.1 eV of the median of 2 series of measurements (whose values span 0.8 eV). In the check's Al₀.₆₄Ti₀.₃₆O₁.₆₈ on GaN, the insulator's conduction edge over the channel's valence edge is 1.55 eV above one group's measured value, and the barrier for holes is 0.66 eV above one group's measured value. Nitrogen moves the valence edge, and this design may miss by another amount.", "quench_ps": 13.8, "partly_crystallised": false, "strongest_bragg_peak_of_the_cations": 0.193, "barriers_ev": {"electrons": null, "holes": null}, "r2scan_gap_at_one_k_point_ev": 0.193, "largest_force_left_ev_angstrom": 0.314, "structure_from_learned_potential": {"lattice_angstrom": [[9.567, 5.524, 0.0], [-9.567, 5.524, 0.0], [0.0, 0.0, 47.03]], "sites_fractional": [["Ga", 0.0075, 0.5015, 0.5951], ["Ga", 0.1686, 0.832, 0.5938], ["Ga", 0.004, 0.9916, 0.5958], ["Ga", 0.1708, 0.3307, 0.5888], ["Ga", 0.336, 0.6679, 0.5961], ["Ga", 0.3411, 0.1676, 0.5987], ["Ga", 0.5086, 0.5011, 0.598], ["Ga", 0.6765, 0.8334, 0.5981], ["Ga", 0.5094, 0.0064, 0.5959], ["Ga", 0.6746, 0.3334, 0.5978], ["Ga", 0.834, 0.6561, 0.5987], ["Ga", 0.8321, 0.164, 0.5953], ["N", 0.1714, 0.6659, 0.5813], ["N", 0.3382, 0.0014, 0.5829], ["N", 0.1704, 0.1627, 0.5832], ["N", 0.3388, 0.5005, 0.5841], ["N", 0.5079, 0.8342, 0.5844], ["N", 0.5059, 0.3344, 0.5838], ["N", 0.6719, 0.6665, 0.5838], ["N", 0.8403, 0.9996, 0.5834], ["N", 0.6702, 0.1683, 0.5815], ["N", 0.839, 0.4961, 0.5823], ["N", 0.9981, 0.8246, 0.5822], ["N", 0.0027, 0.3305, 0.5829], ["Ga", 0.1669, 0.6665, 0.5405], ["Ga", 0.3344, 0.0008, 0.5414], ["Ga", 0.1674, 0.1638, 0.5407], ["Ga", 0.3366, 0.5024, 0.5408], ["Ga", 0.502, 0.8342, 0.5419], ["Ga", 0.5011, 0.3334, 0.5422], ["Ga", 0.6681, 0.667, 0.542], ["Ga", 0.8338, 0.9993, 0.5415], ["Ga", 0.6664, 0.1675, 0.5407], ["Ga", 0.8331, 0.4997, 0.5414], ["Ga", 0.9987, 0.8309, 0.541], ["Ga", 0.9983, 0.333, 0.5404], ["N", 0.0, 0.5, 0.5278], ["N", 0.1667, 0.8333, 0.5278], ["N", 0.0, 0.0, 0.5278], ["N", 0.1667, 0.3333, 0.5278], ["N", 0.3333, 0.6667, 0.5278], ["N", 0.3333, 0.1667, 0.5278], ["N", 0.5, 0.5, 0.5278], ["N", 0.6667, 0.8333, 0.5278], ["N", 0.5, 0.0, 0.5278], ["N", 0.6667, 0.3333, 0.5278], ["N", 0.8333, 0.6667, 0.5278], ["N", 0.8333, 0.1667, 0.5278], ["Ga", 0.0, 0.5, 0.4861], ["Ga", 0.1667, 0.8333, 0.4861], ["Ga", 0.0, 0.0, 0.4861], ["Ga", 0.1667, 0.3333, 0.4861], ["Ga", 0.3333, 0.6667, 0.4861], ["Ga", 0.3333, 0.1667, 0.4861], ["Ga", 0.5, 0.5, 0.4861], ["Ga", 0.6667, 0.8333, 0.4861], ["Ga", 0.5, 0.0, 0.4861], ["Ga", 0.6667, 0.3333, 0.4861], ["Ga", 0.8333, 0.6667, 0.4861], ["Ga", 0.8333, 0.1667, 0.4861], ["N", 0.1667, 0.6667, 0.4725], ["N", 0.3333, 1.0, 0.4725], ["N", 0.1667, 0.1667, 0.4725], ["N", 0.3333, 0.5, 0.4725], ["N", 0.5, 0.8333, 0.4725], ["N", 0.5, 0.3333, 0.4725], ["N", 0.6667, 0.6667, 0.4725], ["N", 0.8333, 1.0, 0.4725], ["N", 0.6667, 0.1667, 0.4725], ["N", 0.8333, 0.5, 0.4725], ["N", 0.0, 0.8333, 0.4725], ["N", 1.0, 0.3333, 0.4725], ["Ga", 0.1667, 0.6667, 0.4309], ["Ga", 0.3333, 1.0, 0.4309], ["Ga", 0.1667, 0.1667, 0.4309], ["Ga", 0.3333, 0.5, 0.4309], ["Ga", 0.5, 0.8333, 0.4309], ["Ga", 0.5, 0.3333, 0.4309], ["Ga", 0.6667, 0.6667, 0.4309], ["Ga", 0.8333, 1.0, 0.4309], ["Ga", 0.6667, 0.1667, 0.4309], ["Ga", 0.8333, 0.5, 0.4309], ["Ga", 0.0, 0.8333, 0.4309], ["Ga", 1.0, 0.3333, 0.4309], ["N", 0.0, 0.5, 0.4173], ["N", 0.1667, 0.8333, 0.4173], ["N", 0.0, 0.0, 0.4173], ["N", 0.1667, 0.3333, 0.4173], ["N", 0.3333, 0.6667, 0.4173], ["N", 0.3333, 0.1667, 0.4173], ["N", 0.5, 0.5, 0.4173], ["N", 0.6667, 0.8333, 0.4173], ["N", 0.5, 0.0, 0.4173], ["N", 0.6667, 0.3333, 0.4173], ["N", 0.8333, 0.6667, 0.4173], ["N", 0.8333, 0.1667, 0.4173], ["Ga", 0.0, 0.5, 0.3757], ["Ga", 0.1667, 0.8333, 0.3757], ["Ga", 0.0, 0.0, 0.3757], ["Ga", 0.1667, 0.3333, 0.3757], ["Ga", 0.3333, 0.6667, 0.3757], ["Ga", 0.3333, 0.1667, 0.3757], ["Ga", 0.5, 0.5, 0.3757], ["Ga", 0.6667, 0.8333, 0.3757], ["Ga", 0.5, 0.0, 0.3757], ["Ga", 0.6667, 0.3333, 0.3757], ["Ga", 0.8333, 0.6667, 0.3757], ["Ga", 0.8333, 0.1667, 0.3757], ["N", 0.1667, 0.6667, 0.3621], ["N", 0.3333, 1.0, 0.3621], ["N", 0.1667, 0.1667, 0.3621], ["N", 0.3333, 0.5, 0.3621], ["N", 0.5, 0.8333, 0.3621], ["N", 0.5, 0.3333, 0.3621], ["N", 0.6667, 0.6667, 0.3621], ["N", 0.8333, 1.0, 0.3621], ["N", 0.6667, 0.1667, 0.3621], ["N", 0.8333, 0.5, 0.3621], ["N", 0.0, 0.8333, 0.3621], ["N", 1.0, 0.3333, 0.3621], ["H", 0.3333, 1.0, 0.3404], ["H", 0.1667, 0.1667, 0.3404], ["H", 0.3333, 0.5, 0.3404], ["H", 0.5, 0.8333, 0.3404], ["H", 0.6667, 0.6667, 0.3404], ["H", 0.6667, 0.1667, 0.3404], ["H", 0.8333, 0.5, 0.3404], ["H", 0.0, 0.8333, 0.3404], ["H", 1.0, 0.3333, 0.3404], ["Ga", 0.9982, 0.5002, 0.999], ["Ga", 0.1685, 0.8346, 0.9995], ["Ga", 0.0005, 0.9985, 0.999], ["Ga", 0.1696, 0.3321, 0.0003], ["Ga", 0.3306, 0.661, 0.0017], ["Ga", 0.3347, 0.1651, 0.0004], ["Ga", 0.5006, 0.4986, 0.9978], ["Ga", 0.6683, 0.8317, 0.002], ["Ga", 0.4992, 0.0051, 0.0006], ["Ga", 0.6654, 0.3297, 0.9994], ["Ga", 0.8313, 0.6649, 0.0024], ["Ga", 0.8306, 0.1641, 0.9986], ["N", 0.1639, 0.6656, 0.0132], ["N", 0.3315, 0.9989, 0.0143], ["N", 0.1669, 0.1644, 0.0137], ["N", 0.3345, 0.4966, 0.0142], ["N", 0.4988, 0.8343, 0.0135], ["N", 0.5008, 0.3319, 0.0128], ["N", 0.6646, 0.6634, 0.0148], ["N", 0.8362, 0.0017, 0.0136], ["N", 0.6681, 0.1668, 0.0138], ["N", 0.8316, 0.4964, 0.0136], ["N", 0.0006, 0.8323, 0.0133], ["N", 0.9999, 0.3329, 0.0115], ["Ga", 0.166, 0.6667, 0.0551], ["Ga", 0.3331, 0.9998, 0.0555], ["Ga", 0.1667, 0.1661, 0.0551], ["Ga", 0.3341, 0.4993, 0.0553], ["Ga", 0.4999, 0.8338, 0.0552], ["Ga", 0.5004, 0.3337, 0.0547], ["Ga", 0.6657, 0.6656, 0.0557], ["Ga", 0.8343, 0.0008, 0.0551], ["Ga", 0.6672, 0.1669, 0.0552], ["Ga", 0.8331, 0.499, 0.0552], ["Ga", 0.0006, 0.8339, 0.0551], ["Ga", 1.0, 0.3332, 0.0544], ["N", 0.0, 0.5, 0.0688], ["N", 0.1667, 0.8333, 0.0688], ["N", 0.0, 0.0, 0.0688], ["N", 0.1667, 0.3333, 0.0688], ["N", 0.3333, 0.6667, 0.0688], ["N", 0.3333, 0.1667, 0.0688], ["N", 0.5, 0.5, 0.0688], ["N", 0.6667, 0.8333, 0.0688], ["N", 0.5, 0.0, 0.0688], ["N", 0.6667, 0.3333, 0.0688], ["N", 0.8333, 0.6667, 0.0688], ["N", 0.8333, 0.1667, 0.0688], ["Ga", 0.0, 0.5, 0.1104], ["Ga", 0.1667, 0.8333, 0.1104], ["Ga", 0.0, 0.0, 0.1104], ["Ga", 0.1667, 0.3333, 0.1104], ["Ga", 0.3333, 0.6667, 0.1104], ["Ga", 0.3333, 0.1667, 0.1104], ["Ga", 0.5, 0.5, 0.1104], ["Ga", 0.6667, 0.8333, 0.1104], ["Ga", 0.5, 0.0, 0.1104], ["Ga", 0.6667, 0.3333, 0.1104], ["Ga", 0.8333, 0.6667, 0.1104], ["Ga", 0.8333, 0.1667, 0.1104], ["N", 0.1667, 0.6667, 0.1241], ["N", 0.3333, 1.0, 0.1241], ["N", 0.1667, 0.1667, 0.1241], ["N", 0.3333, 0.5, 0.1241], ["N", 0.5, 0.8333, 0.1241], ["N", 0.5, 0.3333, 0.1241], ["N", 0.6667, 0.6667, 0.1241], ["N", 0.8333, 1.0, 0.1241], ["N", 0.6667, 0.1667, 0.1241], ["N", 0.8333, 0.5, 0.1241], ["N", 0.0, 0.8333, 0.1241], ["N", 1.0, 0.3333, 0.1241], ["Ga", 0.1667, 0.6667, 0.1657], ["Ga", 0.3333, 1.0, 0.1657], ["Ga", 0.1667, 0.1667, 0.1657], ["Ga", 0.3333, 0.5, 0.1657], ["Ga", 0.5, 0.8333, 0.1657], ["Ga", 0.5, 0.3333, 0.1657], ["Ga", 0.6667, 0.6667, 0.1657], ["Ga", 0.8333, 1.0, 0.1657], ["Ga", 0.6667, 0.1667, 0.1657], ["Ga", 0.8333, 0.5, 0.1657], ["Ga", 0.0, 0.8333, 0.1657], ["Ga", 1.0, 0.3333, 0.1657], ["N", 0.0, 0.5, 0.1793], ["N", 0.1667, 0.8333, 0.1793], ["N", 0.0, 0.0, 0.1793], ["N", 0.1667, 0.3333, 0.1793], ["N", 0.3333, 0.6667, 0.1793], ["N", 0.3333, 0.1667, 0.1793], ["N", 0.5, 0.5, 0.1793], ["N", 0.6667, 0.8333, 0.1793], ["N", 0.5, 0.0, 0.1793], ["N", 0.6667, 0.3333, 0.1793], ["N", 0.8333, 0.6667, 0.1793], ["N", 0.8333, 0.1667, 0.1793], ["Ga", 0.0, 0.5, 0.2209], ["Ga", 0.1667, 0.8333, 0.2209], ["Ga", 0.0, 0.0, 0.2209], ["Ga", 0.1667, 0.3333, 0.2209], ["Ga", 0.3333, 0.6667, 0.2209], ["Ga", 0.3333, 0.1667, 0.2209], ["Ga", 0.5, 0.5, 0.2209], ["Ga", 0.6667, 0.8333, 0.2209], ["Ga", 0.5, 0.0, 0.2209], ["Ga", 0.6667, 0.3333, 0.2209], ["Ga", 0.8333, 0.6667, 0.2209], ["Ga", 0.8333, 0.1667, 0.2209], ["N", 0.1667, 0.6667, 0.2345], ["N", 0.3333, 1.0, 0.2345], ["N", 0.1667, 0.1667, 0.2345], ["N", 0.3333, 0.5, 0.2345], ["N", 0.5, 0.8333, 0.2345], ["N", 0.5, 0.3333, 0.2345], ["N", 0.6667, 0.6667, 0.2345], ["N", 0.8333, 1.0, 0.2345], ["N", 0.6667, 0.1667, 0.2345], ["N", 0.8333, 0.5, 0.2345], ["N", 0.0, 0.8333, 0.2345], ["N", 1.0, 0.3333, 0.2345], ["H", 0.3333, 1.0, 0.2562], ["H", 0.1667, 0.1667, 0.2562], ["H", 0.3333, 0.5, 0.2562], ["H", 0.5, 0.8333, 0.2562], ["H", 0.6667, 0.6667, 0.2562], ["H", 0.6667, 0.1667, 0.2562], ["H", 0.8333, 0.5, 0.2562], ["H", 0.0, 0.8333, 0.2562], ["H", 1.0, 0.3333, 0.2562], ["N", 0.6691, 0.8264, 0.9615], ["Sn", 0.4988, 0.8044, 0.884], ["Al", 0.3851, 0.0324, 0.7962], ["Al", 0.8027, 0.0161, 0.6551], ["O", 0.3557, 0.8018, 0.9146], ["Al", 0.2416, 0.755, 0.8319], ["Al", 0.5813, 0.8986, 0.7054], ["O", 0.0447, 0.3218, 0.8683], ["O", 0.326, 0.6826, 0.8606], ["Sn", 0.1692, 0.1069, 0.6629], ["Sn", 0.6562, 0.671, 0.6661], ["Al", 0.6483, 0.0587, 0.7643], ["O", 0.8155, 0.9214, 0.7222], ["Al", 0.2446, 0.193, 0.7258], ["N", 0.1898, 0.4882, 0.9109], ["Sn", 0.0789, 0.3114, 0.6861], ["Al", 0.1591, 0.5216, 0.8683], ["O", 0.3186, 0.6883, 0.6348], ["O", 0.8086, 0.1457, 0.9587], ["O", 0.4986, 0.4211, 0.8149], ["O", 0.0354, 0.7099, 0.9175], ["O", 0.5698, 0.4816, 0.6893], ["O", 0.8416, 0.8138, 0.9206], ["N", 0.8329, 0.6251, 0.6387], ["N", 0.2387, 0.2712, 0.691], ["O", 0.4543, 0.0947, 0.9069], ["Al", 0.0511, 0.8388, 0.8494], ["Sn", 0.5223, 0.3311, 0.6583], ["O", 0.5592, 0.7419, 0.6913], ["N", 0.2024, 0.7442, 0.7373], ["Al", 0.8671, 0.3258, 0.8717], ["Al", 0.0283, 0.8538, 0.9366], ["O", 0.495, 0.0795, 0.7664], ["O", 0.6925, 0.0303, 0.6804], ["O", 0.182, 0.8292, 0.6334], ["O", 0.3571, 0.3508, 0.7442], ["N", 0.3242, 0.6527, 0.9611], ["Al", 0.6763, 0.6731, 0.9444], ["Al", 0.5356, 0.1652, 0.7249], ["O", 0.7615, 0.5289, 0.9122], ["O", 0.7979, 0.2915, 0.9063], ["O", 0.7019, 0.1739, 0.7341], ["O", 0.0726, 0.0659, 0.7352], ["O", 0.2866, 0.7899, 0.6782], ["O", 0.2343, 0.8843, 0.8571], ["N", 0.0587, 0.7496, 0.8156], ["Al", 0.0801, 0.2949, 0.9038], ["O", 0.3297, 0.1679, 0.8632], ["O", 0.8578, 0.3257, 0.6787], ["N", 0.9366, 0.7699, 0.7516], ["N", 0.1345, 0.5546, 0.8288], ["O", 0.0247, 0.5, 0.6348], ["Al", 0.8833, 0.1666, 0.7978], ["O", 0.2311, 0.3313, 0.8072], ["N", 0.6101, 0.5839, 0.7531], ["O", 0.9638, 0.0999, 0.8197], ["O", 0.3214, 0.1466, 0.9603], ["Al", 0.4018, 0.0516, 0.8665], ["Sn", 0.2729, 0.9093, 0.7099], ["O", 0.1949, 0.3217, 0.9608], ["N", 0.488, 0.0146, 0.9597], ["O", 0.5675, 0.2089, 0.6853], ["O", 0.984, 0.5219, 0.9589], ["O", 0.6972, 0.0851, 0.8026], ["O", 0.1589, 0.5163, 0.6901], ["N", 0.0121, 0.0043, 0.9579], ["Sn", 0.702, 0.7978, 0.757], ["O", 0.7103, 0.8641, 0.8638], ["N", 0.548, 0.6618, 0.906], ["O", 0.8333, 0.0771, 0.7656], ["O", 0.7919, 0.1391, 0.6332], ["Sn", 0.6491, 0.1611, 0.9315], ["Sn", 0.9968, 0.7856, 0.658], ["Sn", 0.8932, 0.0504, 0.861], ["Sn", 0.3544, 0.5011, 0.9365], ["O", 0.9709, 0.2531, 0.722], ["N", 0.2149, 0.0299, 0.7948], ["Al", 0.1807, 0.1631, 0.9467], ["Sn", 0.6224, 0.3423, 0.8175], ["Sn", 0.4972, 0.8407, 0.9476], ["N", 0.69, 0.3294, 0.638], ["O", 0.8173, 0.6507, 0.9625], ["N", 0.0602, 0.0137, 0.86], ["N", 0.5179, 0.5143, 0.9578], ["Al", 0.3345, 0.014, 0.9384], ["O", 0.6427, 0.9676, 0.9159], ["O", 0.2044, 0.2383, 0.9107], ["O", 0.0257, 0.9654, 0.6345], ["N", 0.3421, 0.1861, 0.6385], ["O", 0.9812, 0.3449, 0.794], ["N", 0.5018, 0.1375, 0.8281], ["O", 0.719, 0.8464, 0.6382], ["Al", 0.1964, 0.1044, 0.8881], ["O", 0.9983, 0.5147, 0.8797], ["O", 0.6912, 0.3327, 0.9594], ["Al", 0.6265, 0.0765, 0.8359], ["Sn", 0.3546, 0.7518, 0.7631], ["O", 0.9779, 0.1183, 0.6679], ["Al", 0.8155, 0.4997, 0.9457], ["O", 0.7855, 0.1519, 0.8553], ["Al", 0.1657, 0.6206, 0.6592], ["O", 0.3522, 0.8519, 0.8016], ["O", 0.8428, 0.7586, 0.6881], ["Al", 0.0767, 0.5955, 0.7142], ["N", 0.1123, 0.9288, 0.6898], ["Al", 0.5223, 0.4443, 0.7253], ["Al", 0.3523, 0.8616, 0.6452], ["O", 0.1792, 0.9934, 0.9168], ["Al", 0.8664, 0.4697, 0.654], ["O", 0.605, 0.3512, 0.7358], ["Al", 0.9554, 0.8775, 0.7163], ["O", 0.5073, 0.9618, 0.8612], ["Sn", 0.165, 0.6441, 0.9342], ["N", 0.7776, 0.4652, 0.7914], ["N", 0.3091, 0.5643, 0.7787], ["O", 0.3469, 0.1123, 0.7231], ["Al", 0.9288, 0.0907, 0.7362], ["O", 0.9344, 0.1158, 0.9043], ["O", 0.506, 0.0105, 0.6363], ["Sn", 0.7283, 0.7071, 0.8838], ["N", 0.8842, 0.7013, 0.8643], ["Sn", 0.7907, 0.5363, 0.7515], ["Sn", 0.8327, 0.9929, 0.9388], ["Sn", 0.4232, 0.4677, 0.7811], ["Al", 0.0541, 0.8575, 0.7861], ["Al", 0.6718, 0.1674, 0.6593], ["N", 0.5652, 0.8681, 0.7501], ["O", 0.1775, 0.8504, 0.959], ["Sn", 0.947, 0.5312, 0.8159], ["Al", 0.8434, 0.3108, 0.7173], ["N", 0.9181, 0.482, 0.7321], ["O", 0.7911, 0.3896, 0.8449], ["O", 0.5261, 0.5114, 0.6375], ["N", 0.8836, 0.8318, 0.7742], ["Sn", 0.179, 0.1428, 0.8238], ["Al", 0.9132, 0.6017, 0.891], ["O", 0.0151, 0.624, 0.6787], ["O", 0.4753, 0.9763, 0.7124], ["Al", 0.1599, 0.4462, 0.802]]}, "structure_after_r2scan": {"lattice_angstrom": [[9.567, 5.524, 0.0], [-9.567, 5.524, 0.0], [0.0, 0.0, 47.03]], "sites_fractional": [["Ga", 0.0027, 0.502, 0.5959], ["Ga", 0.1651, 0.8324, 0.5943], ["Ga", 0.0014, 0.9927, 0.5961], ["Ga", 0.1655, 0.3302, 0.5962], ["Ga", 0.3314, 0.6671, 0.5967], ["Ga", 0.3344, 0.1679, 0.598], ["Ga", 0.5031, 0.5023, 0.5982], ["Ga", 0.6733, 0.8354, 0.5986], ["Ga", 0.5056, 0.0067, 0.596], ["Ga", 0.666, 0.3328, 0.5974], ["Ga", 0.8294, 0.6572, 0.5989], ["Ga", 0.8304, 0.1661, 0.5967], ["N", 0.1675, 0.6662, 0.5816], ["N", 0.3346, 0.0014, 0.5827], ["N", 0.1649, 0.1645, 0.5832], ["N", 0.3329, 0.4993, 0.5847], ["N", 0.5041, 0.834, 0.5846], ["N", 0.5, 0.3356, 0.5832], ["N", 0.6684, 0.6682, 0.5839], ["N", 0.837, 0.0009, 0.5837], ["N", 0.668, 0.1686, 0.5819], ["N", 0.8341, 0.4969, 0.5826], ["N", 0.995, 0.8249, 0.5824], ["N", 0.0004, 0.3321, 0.5838], ["Ga", 0.1666, 0.6665, 0.5409], ["Ga", 0.3339, 0.0009, 0.5415], ["Ga", 0.1667, 0.1662, 0.5415], ["Ga", 0.3338, 0.5, 0.5419], ["Ga", 0.5012, 0.8337, 0.5422], ["Ga", 0.5003, 0.3337, 0.542], ["Ga", 0.6675, 0.6672, 0.5423], ["Ga", 0.8336, 0.9999, 0.542], ["Ga", 0.6667, 0.1675, 0.5412], ["Ga", 0.833, 0.4999, 0.5417], ["Ga", 0.9984, 0.8312, 0.5413], ["Ga", 0.9997, 0.3331, 0.5416], ["N", 0.0, 0.5, 0.5278], ["N", 0.1667, 0.8333, 0.5278], ["N", 0.0, 0.0, 0.5278], ["N", 0.1667, 0.3333, 0.5278], ["N", 0.3333, 0.6667, 0.5278], ["N", 0.3333, 0.1667, 0.5278], ["N", 0.5, 0.5, 0.5278], ["N", 0.6667, 0.8333, 0.5278], ["N", 0.5, 0.0, 0.5278], ["N", 0.6667, 0.3333, 0.5278], ["N", 0.8333, 0.6667, 0.5278], ["N", 0.8333, 0.1667, 0.5278], ["Ga", 0.0, 0.5, 0.4861], ["Ga", 0.1667, 0.8333, 0.4861], ["Ga", 0.0, 0.0, 0.4861], ["Ga", 0.1667, 0.3333, 0.4861], ["Ga", 0.3333, 0.6667, 0.4861], ["Ga", 0.3333, 0.1667, 0.4861], ["Ga", 0.5, 0.5, 0.4861], ["Ga", 0.6667, 0.8333, 0.4861], ["Ga", 0.5, 0.0, 0.4861], ["Ga", 0.6667, 0.3333, 0.4861], ["Ga", 0.8333, 0.6667, 0.4861], ["Ga", 0.8333, 0.1667, 0.4861], ["N", 0.1667, 0.6667, 0.4725], ["N", 0.3333, 1.0, 0.4725], ["N", 0.1667, 0.1667, 0.4725], ["N", 0.3333, 0.5, 0.4725], ["N", 0.5, 0.8333, 0.4725], ["N", 0.5, 0.3333, 0.4725], ["N", 0.6667, 0.6667, 0.4725], ["N", 0.8333, 1.0, 0.4725], ["N", 0.6667, 0.1667, 0.4725], ["N", 0.8333, 0.5, 0.4725], ["N", 0.0, 0.8333, 0.4725], ["N", 1.0, 0.3333, 0.4725], ["Ga", 0.1667, 0.6667, 0.4309], ["Ga", 0.3333, 1.0, 0.4309], ["Ga", 0.1667, 0.1667, 0.4309], ["Ga", 0.3333, 0.5, 0.4309], ["Ga", 0.5, 0.8333, 0.4309], ["Ga", 0.5, 0.3333, 0.4309], ["Ga", 0.6667, 0.6667, 0.4309], ["Ga", 0.8333, 1.0, 0.4309], ["Ga", 0.6667, 0.1667, 0.4309], ["Ga", 0.8333, 0.5, 0.4309], ["Ga", 0.0, 0.8333, 0.4309], ["Ga", 1.0, 0.3333, 0.4309], ["N", 0.0, 0.5, 0.4173], ["N", 0.1667, 0.8333, 0.4173], ["N", 0.0, 0.0, 0.4173], ["N", 0.1667, 0.3333, 0.4173], ["N", 0.3333, 0.6667, 0.4173], ["N", 0.3333, 0.1667, 0.4173], ["N", 0.5, 0.5, 0.4173], ["N", 0.6667, 0.8333, 0.4173], ["N", 0.5, 0.0, 0.4173], ["N", 0.6667, 0.3333, 0.4173], ["N", 0.8333, 0.6667, 0.4173], ["N", 0.8333, 0.1667, 0.4173], ["Ga", 0.0, 0.5, 0.3757], ["Ga", 0.1667, 0.8333, 0.3757], ["Ga", 0.0, 0.0, 0.3757], ["Ga", 0.1667, 0.3333, 0.3757], ["Ga", 0.3333, 0.6667, 0.3757], ["Ga", 0.3333, 0.1667, 0.3757], ["Ga", 0.5, 0.5, 0.3757], ["Ga", 0.6667, 0.8333, 0.3757], ["Ga", 0.5, 0.0, 0.3757], ["Ga", 0.6667, 0.3333, 0.3757], ["Ga", 0.8333, 0.6667, 0.3757], ["Ga", 0.8333, 0.1667, 0.3757], ["N", 0.1667, 0.6667, 0.3621], ["N", 0.3333, 1.0, 0.3621], ["N", 0.1667, 0.1667, 0.3621], ["N", 0.3333, 0.5, 0.3621], ["N", 0.5, 0.8333, 0.3621], ["N", 0.5, 0.3333, 0.3621], ["N", 0.6667, 0.6667, 0.3621], ["N", 0.8333, 1.0, 0.3621], ["N", 0.6667, 0.1667, 0.3621], ["N", 0.8333, 0.5, 0.3621], ["N", 0.0, 0.8333, 0.3621], ["N", 1.0, 0.3333, 0.3621], ["H", 0.3333, 1.0, 0.3404], ["H", 0.1667, 0.1667, 0.3404], ["H", 0.3333, 0.5, 0.3404], ["H", 0.5, 0.8333, 0.3404], ["H", 0.6667, 0.6667, 0.3404], ["H", 0.6667, 0.1667, 0.3404], ["H", 0.8333, 0.5, 0.3404], ["H", 0.0, 0.8333, 0.3404], ["H", 1.0, 0.3333, 0.3404], ["Ga", 0.9981, 0.5031, 0.9987], ["Ga", 0.1689, 0.8377, 0.9992], ["Ga", 0.0009, 0.0016, 0.9988], ["Ga", 0.1695, 0.3339, 0.0], ["Ga", 0.3304, 0.6635, 0.0014], ["Ga", 0.3346, 0.1677, 0.0001], ["Ga", 0.5008, 0.5015, 0.9973], ["Ga", 0.6686, 0.834, 0.0016], ["Ga", 0.4996, 0.0081, 0.0006], ["Ga", 0.6661, 0.3323, 0.9993], ["Ga", 0.8309, 0.667, 0.0021], ["Ga", 0.8306, 0.1665, 0.9985], ["N", 0.164, 0.6684, 0.0131], ["N", 0.3316, 0.0015, 0.0143], ["N", 0.1673, 0.1668, 0.0137], ["N", 0.3344, 0.499, 0.014], ["N", 0.4991, 0.8365, 0.0134], ["N", 0.5011, 0.3346, 0.0125], ["N", 0.6647, 0.6657, 0.0146], ["N", 0.8362, 0.0038, 0.0135], ["N", 0.6687, 0.1697, 0.0139], ["N", 0.8321, 0.4991, 0.0135], ["N", 0.0008, 0.8346, 0.013], ["N", 0.0003, 0.3356, 0.0113], ["Ga", 0.1659, 0.667, 0.055], ["Ga", 0.3329, 0.0001, 0.0555], ["Ga", 0.1667, 0.1665, 0.0551], ["Ga", 0.3341, 0.4995, 0.0552], ["Ga", 0.5, 0.8341, 0.0551], ["Ga", 0.5004, 0.334, 0.0545], ["Ga", 0.6656, 0.6658, 0.0555], ["Ga", 0.8343, 0.001, 0.055], ["Ga", 0.6672, 0.1673, 0.0552], ["Ga", 0.8331, 0.4994, 0.0552], ["Ga", 0.0006, 0.8341, 0.0549], ["Ga", 0.0, 0.3336, 0.0543], ["N", 0.0, 0.5, 0.0688], ["N", 0.1667, 0.8333, 0.0688], ["N", 0.0, 0.0, 0.0688], ["N", 0.1667, 0.3333, 0.0688], ["N", 0.3333, 0.6667, 0.0688], ["N", 0.3333, 0.1667, 0.0688], ["N", 0.5, 0.5, 0.0688], ["N", 0.6667, 0.8333, 0.0688], ["N", 0.5, 0.0, 0.0688], ["N", 0.6667, 0.3333, 0.0688], ["N", 0.8333, 0.6667, 0.0688], ["N", 0.8333, 0.1667, 0.0688], ["Ga", 0.0, 0.5, 0.1104], ["Ga", 0.1667, 0.8333, 0.1104], ["Ga", 0.0, 0.0, 0.1104], ["Ga", 0.1667, 0.3333, 0.1104], ["Ga", 0.3333, 0.6667, 0.1104], ["Ga", 0.3333, 0.1667, 0.1104], ["Ga", 0.5, 0.5, 0.1104], ["Ga", 0.6667, 0.8333, 0.1104], ["Ga", 0.5, 0.0, 0.1104], ["Ga", 0.6667, 0.3333, 0.1104], ["Ga", 0.8333, 0.6667, 0.1104], ["Ga", 0.8333, 0.1667, 0.1104], ["N", 0.1667, 0.6667, 0.1241], ["N", 0.3333, 1.0, 0.1241], ["N", 0.1667, 0.1667, 0.1241], ["N", 0.3333, 0.5, 0.1241], ["N", 0.5, 0.8333, 0.1241], ["N", 0.5, 0.3333, 0.1241], ["N", 0.6667, 0.6667, 0.1241], ["N", 0.8333, 1.0, 0.1241], ["N", 0.6667, 0.1667, 0.1241], ["N", 0.8333, 0.5, 0.1241], ["N", 0.0, 0.8333, 0.1241], ["N", 1.0, 0.3333, 0.1241], ["Ga", 0.1667, 0.6667, 0.1657], ["Ga", 0.3333, 1.0, 0.1657], ["Ga", 0.1667, 0.1667, 0.1657], ["Ga", 0.3333, 0.5, 0.1657], ["Ga", 0.5, 0.8333, 0.1657], ["Ga", 0.5, 0.3333, 0.1657], ["Ga", 0.6667, 0.6667, 0.1657], ["Ga", 0.8333, 1.0, 0.1657], ["Ga", 0.6667, 0.1667, 0.1657], ["Ga", 0.8333, 0.5, 0.1657], ["Ga", 0.0, 0.8333, 0.1657], ["Ga", 1.0, 0.3333, 0.1657], ["N", 0.0, 0.5, 0.1793], ["N", 0.1667, 0.8333, 0.1793], ["N", 0.0, 0.0, 0.1793], ["N", 0.1667, 0.3333, 0.1793], ["N", 0.3333, 0.6667, 0.1793], ["N", 0.3333, 0.1667, 0.1793], ["N", 0.5, 0.5, 0.1793], ["N", 0.6667, 0.8333, 0.1793], ["N", 0.5, 0.0, 0.1793], ["N", 0.6667, 0.3333, 0.1793], ["N", 0.8333, 0.6667, 0.1793], ["N", 0.8333, 0.1667, 0.1793], ["Ga", 0.0, 0.5, 0.2209], ["Ga", 0.1667, 0.8333, 0.2209], ["Ga", 0.0, 0.0, 0.2209], ["Ga", 0.1667, 0.3333, 0.2209], ["Ga", 0.3333, 0.6667, 0.2209], ["Ga", 0.3333, 0.1667, 0.2209], ["Ga", 0.5, 0.5, 0.2209], ["Ga", 0.6667, 0.8333, 0.2209], ["Ga", 0.5, 0.0, 0.2209], ["Ga", 0.6667, 0.3333, 0.2209], ["Ga", 0.8333, 0.6667, 0.2209], ["Ga", 0.8333, 0.1667, 0.2209], ["N", 0.1667, 0.6667, 0.2345], ["N", 0.3333, 1.0, 0.2345], ["N", 0.1667, 0.1667, 0.2345], ["N", 0.3333, 0.5, 0.2345], ["N", 0.5, 0.8333, 0.2345], ["N", 0.5, 0.3333, 0.2345], ["N", 0.6667, 0.6667, 0.2345], ["N", 0.8333, 1.0, 0.2345], ["N", 0.6667, 0.1667, 0.2345], ["N", 0.8333, 0.5, 0.2345], ["N", 0.0, 0.8333, 0.2345], ["N", 1.0, 0.3333, 0.2345], ["H", 0.3333, 1.0, 0.2562], ["H", 0.1667, 0.1667, 0.2562], ["H", 0.3333, 0.5, 0.2562], ["H", 0.5, 0.8333, 0.2562], ["H", 0.6667, 0.6667, 0.2562], ["H", 0.6667, 0.1667, 0.2562], ["H", 0.8333, 0.5, 0.2562], ["H", 0.0, 0.8333, 0.2562], ["H", 1.0, 0.3333, 0.2562], ["N", 0.669, 0.8296, 0.9611], ["Sn", 0.4983, 0.8131, 0.8836], ["Al", 0.3864, 0.0408, 0.7956], ["Al", 0.8012, 0.0198, 0.6574], ["O", 0.3547, 0.8103, 0.9148], ["Al", 0.2342, 0.7631, 0.8302], ["Al", 0.5774, 0.9023, 0.7055], ["O", 0.0411, 0.328, 0.8684], ["O", 0.3277, 0.6868, 0.8613], ["Sn", 0.1612, 0.103, 0.6638], ["Sn", 0.6553, 0.6758, 0.6658], ["Al", 0.655, 0.0728, 0.7626], ["O", 0.8094, 0.9274, 0.7221], ["Al", 0.2437, 0.197, 0.7261], ["N", 0.1882, 0.4935, 0.9113], ["Sn", 0.1086, 0.3312, 0.6767], ["Al", 0.1584, 0.5305, 0.8682], ["O", 0.3096, 0.6887, 0.6352], ["O", 0.808, 0.1484, 0.9588], ["O", 0.4995, 0.4291, 0.8141], ["O", 0.036, 0.7184, 0.9173], ["O", 0.5723, 0.4893, 0.6889], ["O", 0.8424, 0.8209, 0.9202], ["N", 0.8226, 0.6299, 0.6395], ["N", 0.2558, 0.2744, 0.6907], ["O", 0.4573, 0.1015, 0.9077], ["Al", 0.0496, 0.8469, 0.8479], ["Sn", 0.5016, 0.3299, 0.6587], ["O", 0.5576, 0.7461, 0.6916], ["N", 0.2008, 0.7494, 0.7391], ["Al", 0.8647, 0.3347, 0.8718], ["Al", 0.0293, 0.8613, 0.9361], ["O", 0.5042, 0.0949, 0.7674], ["O", 0.6831, 0.0353, 0.6807], ["O", 0.1781, 0.8322, 0.6338], ["O", 0.3544, 0.3571, 0.7448], ["N", 0.3229, 0.6572, 0.9608], ["Al", 0.676, 0.676, 0.9432], ["Al", 0.5315, 0.1709, 0.7242], ["O", 0.7619, 0.5377, 0.9122], ["O", 0.7988, 0.3008, 0.907], ["O", 0.7012, 0.1842, 0.7319], ["O", 0.0676, 0.0755, 0.7337], ["O", 0.2875, 0.7977, 0.6789], ["O", 0.2323, 0.8913, 0.8563], ["N", 0.0571, 0.7537, 0.8148], ["Al", 0.0771, 0.3012, 0.9039], ["O", 0.3322, 0.1742, 0.8635], ["O", 0.8185, 0.3353, 0.6786], ["N", 0.9326, 0.7773, 0.7511], ["N", 0.1344, 0.5646, 0.8295], ["O", 0.0106, 0.512, 0.6353], ["Al", 0.8889, 0.1789, 0.795], ["O", 0.2302, 0.339, 0.8085], ["N", 0.6075, 0.5914, 0.752], ["O", 0.9617, 0.1089, 0.8185], ["O", 0.3212, 0.1507, 0.9602], ["Al", 0.4016, 0.0585, 0.8646], ["Sn", 0.2694, 0.9124, 0.7108], ["O", 0.195, 0.3237, 0.9607], ["N", 0.4885, 0.0189, 0.9599], ["O", 0.536, 0.1966, 0.6844], ["O", 0.9843, 0.5284, 0.9587], ["O", 0.7042, 0.0911, 0.8017], ["O", 0.162, 0.5283, 0.6916], ["N", 0.012, 0.0089, 0.9578], ["Sn", 0.7056, 0.8063, 0.7566], ["O", 0.7115, 0.8765, 0.8634], ["N", 0.5504, 0.6707, 0.9056], ["O", 0.8464, 0.109, 0.7614], ["O", 0.7967, 0.1465, 0.635], ["Sn", 0.6469, 0.1652, 0.931], ["Sn", 0.9921, 0.7862, 0.659], ["Sn", 0.8947, 0.0645, 0.8601], ["Sn", 0.352, 0.5049, 0.9364], ["O", 0.978, 0.2689, 0.7135], ["N", 0.213, 0.0336, 0.7944], ["Al", 0.1813, 0.1662, 0.9456], ["Sn", 0.6216, 0.3481, 0.8166], ["Sn", 0.497, 0.8452, 0.9475], ["N", 0.6704, 0.3299, 0.6373], ["O", 0.8141, 0.6525, 0.9624], ["N", 0.0591, 0.0233, 0.8591], ["N", 0.5167, 0.519, 0.9573], ["Al", 0.3358, 0.0195, 0.9382], ["O", 0.642, 0.973, 0.916], ["O", 0.2026, 0.2452, 0.9101], ["O", 0.0229, 0.9645, 0.6343], ["N", 0.3277, 0.1905, 0.637], ["O", 0.9851, 0.3596, 0.7954], ["N", 0.503, 0.1442, 0.8278], ["O", 0.7137, 0.8512, 0.6386], ["Al", 0.1965, 0.1117, 0.8871], ["O", 0.9982, 0.5224, 0.8805], ["O", 0.6913, 0.3369, 0.9594], ["Al", 0.6277, 0.0821, 0.8345], ["Sn", 0.3598, 0.762, 0.7632], ["O", 0.9629, 0.0833, 0.6753], ["Al", 0.8145, 0.5032, 0.9453], ["O", 0.782, 0.1604, 0.8558], ["Al", 0.158, 0.6231, 0.6603], ["O", 0.3526, 0.8613, 0.8016], ["O", 0.8403, 0.7642, 0.6886], ["Al", 0.0792, 0.5984, 0.7151], ["N", 0.1118, 0.9301, 0.6905], ["Al", 0.5174, 0.4498, 0.7244], ["Al", 0.348, 0.8633, 0.6456], ["O", 0.1798, 0.0042, 0.9169], ["Al", 0.8468, 0.471, 0.6535], ["O", 0.6012, 0.3576, 0.7348], ["Al", 0.9537, 0.89, 0.7157], ["O", 0.5076, 0.9694, 0.8606], ["Sn", 0.165, 0.6511, 0.9336], ["N", 0.7756, 0.4704, 0.7907], ["N", 0.3172, 0.5787, 0.7811], ["O", 0.3402, 0.1097, 0.7269], ["Al", 0.9285, 0.1086, 0.7293], ["O", 0.9321, 0.1224, 0.9043], ["O", 0.501, 0.0116, 0.6359], ["Sn", 0.7296, 0.7197, 0.8826], ["N", 0.8851, 0.7115, 0.864], ["Sn", 0.7904, 0.5413, 0.7502], ["Sn", 0.8319, 0.9969, 0.9385], ["Sn", 0.4297, 0.4811, 0.7801], ["Al", 0.051, 0.8602, 0.7846], ["Al", 0.6628, 0.1747, 0.6601], ["N", 0.5689, 0.8778, 0.7509], ["O", 0.1789, 0.8559, 0.9587], ["Sn", 0.9457, 0.5327, 0.8147], ["Al", 0.8475, 0.3199, 0.7149], ["N", 0.9208, 0.4851, 0.7334], ["O", 0.791, 0.3999, 0.8451], ["O", 0.5178, 0.5172, 0.6376], ["N", 0.8805, 0.8387, 0.7759], ["Sn", 0.1724, 0.1477, 0.8219], ["Al", 0.9126, 0.6107, 0.8906], ["O", 0.0146, 0.633, 0.6803], ["O", 0.4712, 0.9777, 0.7146], ["Al", 0.1659, 0.4578, 0.8032]]}, "definitions": "The barrier for holes is the channel's valence edge less the insulator's, and that for electrons is the insulator's conduction edge less the channel's. By our own rule, the glass's valence edge passes over one filled level for every 20 anions, which in oxides usually puts it 0.2 to 0.7 eV under the highest, and with nitrogen can put it further. Its conduction edge passes over up to as many empty levels that are spread over fewer than ten atoms.", "notes_on_the_results": {"known_limit": "Against 12 measured cases on GaN and SiC, ten of this method's conduction edges were within about 0.8 eV, as often high as low. MgO's was about 3 eV too low, and that of an oxide of Al and Ti 1.5 eV too high. So a change in the barrier for electrons between insulators was no better than predicting none. ", "why_null": "Most of this design's stacks have no gap, so charge can cross their interfaces and pin the line-up. The mean barriers are left null, as are those of each stack with no gap."}, "run_times": ["r²SCAN and HSE06 on the channel's crystal (4 atoms): 11 s on 16 vCPUs (Intel Xeon).", "melt, quench and vibrations of the glass with PET-MAD, 6 runs (124 atoms): 1,227 to 1,915 s each on 4 vCPUs (AMD EPYC, Intel Xeon).", "r²SCAN relaxation of the glass in the DFT code, 6 runs (124 atoms): 236 to 917 s each on 16 vCPUs (Intel Xeon).", "levels of the glass in the DFT code, once with HSE06 and twice with dielectric-dependent PBE0, 6 runs (124 atoms): 393 to 1,036 s each on 16 vCPUs (Intel Xeon).", "melt and quench of the insulator on the channel with PET-MAD, 10 runs (307 atoms): 857 to 1,522 s each on 16 vCPUs (AMD EPYC, Intel Xeon).", "r²SCAN relaxation of the stack in the DFT code, 10 runs (397 atoms): 455 to 1,430 s each on 16 vCPUs (Intel Xeon)."]}